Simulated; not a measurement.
{"formula": "Ba2ZnAl", "space_group": "R3m", "property": "Bader charges", "method": {"name": "r²SCAN+rVV10, with Bader's analysis of the density", "program": "our DFT code", "known_error": "In our tests on over 100 crystals, our DFT code's and VASP's mean charges of an element differed by 0.01 e in the median, and by about 0.3 e at most, in perchlorates, where our DFT code's match a calculation with all the electrons."}, "notes": ["A Bader charge is not an oxidation state: in a salt it's usually smaller, and in an alloy it also counts how the atoms share the space.", "Our own script averages the atoms' charges, and gives any maximum of the density on a bond between two like atoms of a non-metal or metalloid to those atoms.", "The remaining notes are on the crystal's structure and ground state.", "r²SCAN+rVV10 can give a metal moments that are too large, or that the real one lacks, and can choose the wrong order."], "caution": "Some of these results are doubtful; see the notes after them.", "values": {"mean_charges_e": null}, "structure": {"cell": {"a": 4.574, "c": 26.486}, "sites": [["Ba", "3a", 0, 0, 0], ["Ba", "3a", 0, 0, 0.1744], ["Zn", "3a", 0, 0, 0.4204], ["Al", "3a", 0, 0, 0.754]], "relaxed_in": "r²SCAN+rVV10", "starting_structure": "a calculated one from the Alexandria database"}, "ground_state": {"method": "r²SCAN+rVV10", "program": "our DFT code", "energy_above_hull_meV_per_atom": 40, "magnetic_order": "ferromagnetic", "kind_of_order_is_decided_in_this_method": false}, "notes_on_the_results": {"notes": ["A run for this analysis departs from the ground state's: a moment differs by 0.98 μB. So one of the two isn't converged, or they are in different states. For that reason its figures, which follow, don't count as the crystal's values.", "Bader charges, in e, as each element's mean: Ba +0.77, Zn −1.19 and Al −0.34.", "The atoms' regions have mean volumes, in Å³, of: Ba 49.8, Zn 31.0 and Al 29.4.", "The remaining notes are on the crystal's structure and ground state.", "The magnetic order is undecided, since a rougher run with opposed spins, which are slight within the atomic spheres, ended near or below parallel spins and wasn't followed up."]}, "run_times": {"this_property": ["Our DFT code, r²SCAN+rVV10 single point with Bader charges, 2 runs (4 atoms, 1,350 k-points, spin-polarised): 1.7 to 2.3 min each on 16 vCPUs (AMD EPYC)."]}}